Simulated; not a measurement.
{"formula": "Ba2ZnSi2O7", "space_group": "C2/c", "property": "effective masses", "method": {"name": "r²SCAN without spin–orbit coupling or phonons, as the bare bands' conductivity masses, averaged over each edge's carriers at 300 K", "program": "The DFT code and BoltzTraP2 26.3.1"}, "notes": ["A carrier's mass is the harmonic mean over directions.", "The distance to the next band is the least at one k-point, among the states within 0.1 eV of the edge.", "Coordinates of k are in the reciprocal axes of the conventional cell.", "The remaining notes are on the crystal's structure and ground state.", "The gap in r²SCAN is typically 20 to 30% too narrow, by our tests."], "caution": "Some of these results are doubtful; see the notes after them.", "values": {"electron_mass_mₑ": 0.44, "electron_masses_by_direction_mₑ": {"at 11° from c": 0.43, "along b": 0.44, "at 11° from the normal to the bc plane": 0.45}, "electron_density_of_states_mass_mₑ": 0.43, "effective_density_of_conduction_states_at_300_K_per_cm3": 7.1e+18, "conduction_bottom_at": "Γ", "distance_to_the_next_conduction_band_eV": 0.91, "hole_mass_mₑ": 3.3, "hole_masses_by_direction_mₑ": {"at 30° from the normal to the bc plane": 2.0, "along b": 3.2, "at 30° from c": 12}, "hole_density_of_states_mass_mₑ": 4.2, "effective_density_of_valence_states_at_300_K_per_cm3": 2.2e+20, "valence_top_at": "zone-boundary point k = (0, 1, 0)", "distance_to_the_next_valence_band_eV": 0.04}, "structure": {"cell": {"a": 8.44, "b": 10.74, "c": 8.447, "beta": 111.06}, "sites": [["Ba", "8f", 0.2263, 0.0424, 0.4737], ["Zn", "4e", 0, 0.7416, 0.25], ["Si", "8f", 0.1141, 0.2817, 0.1371], ["O", "4e", 0, 0.3333, 0.25], ["O", "8f", 0.0285, 0.3524, 0.9555], ["O", "8f", 0.1093, 0.1323, 0.1322], ["O", "8f", 0.199, 0.1573, 0.7649]], "relaxed_in": "r²SCAN", "starting_structure": "a measured one from the Crystallography Open Database"}, "ground_state": {"method": "r²SCAN", "program": "dft", "energy_above_hull_meV_per_atom": 0, "magnetic_order": "none"}, "notes_on_the_results": {"on_the_method": {"known_error": "We have no test on bands as narrow as its holes', whose masses depend strongly on the functional, and whose real carriers often hop as small polarons, while in our tests the electrons' masses of 12 semiconductors were 8% off HSE06's."}}, "run_times": {"this_property": ["r²SCAN single point with band energies, 5 runs (24 atoms, 30 k-points): from 17 s (bands at 52 k-points) to 52 s (bands at 320 k-points) on 16 vCPUs, summing to 2.5 min.", "r²SCAN single point with band energies (24 atoms, 30 k-points, bands at 1 k-point): 7 s on 4 vCPUs (AMD EPYC).", "BoltzTraP2, band interpolation and Boltzmann transport (24 atoms, 7 bands, 526 irreducible k-points): 7 s on 4 vCPUs (AMD EPYC).", "Together these used 40 vCPU-minutes."]}}